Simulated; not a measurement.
{"material": "Ru₂Si on 4H-SiC(0001)", "family": "contacts to silicon carbide", "design": {"semiconductor": "4H-SiC", "face": "(0001)", "contact": "Ru2Si"}, "name": "Ru₂Si on 4H-SiC(0001)", "semiconductor": "4H-SiC", "semiconductor_face": "(0001)", "contact": "Ru2Si", "contact_structure": "Co₂Si type", "contact_space_group": "Pnma", "spin": "none, so any magnetic order is left out", "terminating_element": null, "segregated_element": null, "method": "Periodic cells of alternating semiconductor and contact, each with two interfaces and its own orientation of the contact, which takes the strain. The learned potential PET-MAD chose each cell's endings and arrangement. Our DFT code then relaxed all but the semiconductor's middle in r²SCAN (PAW, 480 eV). A barrier joins r²SCAN's Fermi level to the bulk's HSE06 band edges through the electrostatic potential in that middle, with spin–orbit coupling in the valence edge. It is the named face's, and the interface energy is the mean of that face's and the opposite one's. The interface energy is against the bulk semiconductor and the strained contact, whose strain energy is the learned potential's, at the chemical potentials given, and against the pure element for any added atoms. A relaxation has settled once its forces are under 0.12 eV/Å and the next step promises under 0.03 eV, or once they are under 0.35 eV/Å and two steps have gained under 0.03 eV.", "check_against_measurements": {"summary": "This method failed its comparison with measurements on such contacts. Against 8 published barriers of cleanly laid or reacted contacts on bare 6H-SiC, it was 0.39 eV off (root mean square), and 0.18 eV too high on average. Seven more, on oxygen-covered 3C-SiC, were 0.71 eV too low. Over all 15, the difference between two contacts was 0.51 eV off, which is worse than the 0.41 eV of predicting none, and had the right sign in only 12 of 23 pairs that differ by 0.2 eV or more. Most compounds, and interface energies, are unchecked. The calculated gaps are 0.11 to 0.14 eV under the measured ones in Hara's thesis (Kyoto University). So these values are this method's, and aren't known to be a real contact's.", "properties": {}}, "notes": ["on this polar face the barrier is rough, as the potential's slope in the semiconductor's middle is followed in a straight line to the face", "every interface is clean and at 0 K; the search lets the outer 3 to 4 Å of each crystal mix, which for a reactive metal can take up most or all of the contact, as that may be only 11 Å thick", "the search is short and can miss the lowest arrangement, and the barriers have no image lowering or band bending", "the k-mesh is shifted to leave out the zone's centre, so states at a band's very edge aren't sampled; a negative barrier means that the Fermi level lies in the band, and its size is rough", "VASP supplied the band edges' small steps from the k-mesh to the true extrema, and the spin–orbit shift", "the search could add or remove outer atoms, so the element that meets the contact needn't be the one that usually ends this face"], "electron_barrier_eV": 1.24, "hole_barrier_eV": 1.9, "hse06_band_gap_eV": 3.14, "interface_energy_J_per_m2": 1.53, "values_are": "means over the cells", "cells_without_a_result": 0, "barrier_standard_error_eV": 0.19, "barrier_standard_error_is": "from the 0.27 eV by which such a contact's cells usually scatter", "chemical_potentials_against_the_elements_eV": {"Si": -0.36, "C": -0.36, "Ru": -0.42}, "cells": [{"contact_face": "(100)", "contact_strains_percent": [1.6, -4.7], "area_angstrom2": 57.4, "formula": "C56Ru40Si83", "electron_barrier_eV": 1.33, "hole_barrier_eV": 1.8, "interface_energy_J_per_m2": 1.36, "rough_electron_barrier_at_the_opposite_face_eV": 1.32, "k_mesh": [4, 4, 1], "largest_force_eV_per_angstrom": 0.072, "relaxation_settled": true, "thickest_mixed_layer_angstrom": 0.0, "contact_atoms": 60, "contact_atoms_over_3.6_angstrom_from_the_semiconductors": 41, "structure_from_the_learned_potential": {"lattice_angstrom": [[-1.538, 7.991, 0.0], [-6.152, -5.327, 0.0], [-0.376, -3.698, 36.07]], "species": ["Ru", "Ru", "Ru", "Ru", "Ru", "Ru", "Si", "Si", "Si", "Si", "Ru", "Ru", "Ru", "Ru", "Ru", "Ru", "Si", "Si", "Si", "Si", "Si", "Si", "Si", "C", "C", "C", "C", "C", "C", "C", "Si", "Si", "Si", "Si", "Si", "Si", "Si", "C", "C", "C", "C", "C", "C", "C", "Si", "Si", "Si", "Si", "Si", "Si", "Si", "C", "C", "C", "C", "C", "C", "C", "Si", "Si", "Si", "Si", "Si", "Si", "Si", "C", "C", "C", "C", "C", "C", "C", "Si", "Si", "Si", "Si", "Si", "Si", "Si", "C", "C", "C", "C", "C", "C", "C", "Si", "Si", "Si", "Si", "Si", "Si", "Si", "C", "C", "C", "C", "C", "C", "C", "Si", "Si", "Si", "Si", "Si", "Si", "Si", "C", "C", "C", "C", "C", "C", "C", "Si", "Si", "Si", "Si", "Si", "Si", "Si", "C", "C", "C", "C", "C", "C", "C", "Si", "Si", "Si", "Si", "Si", "Si", "Si", "Ru", "Ru", "Si", "Si", "Ru", "Si", "Ru", "Si", "Ru", "Ru", "Ru", "Ru", "Ru", "Ru", "Si", "Si", "Si", "Si", "Ru", "Ru", "Ru", "Ru", "Ru", "Ru", "Ru", "Ru", "Si", "Si", "Si", "Si", "Ru", "Ru", "Ru", "Ru", "Ru", "Ru", "Ru", "Ru", "Si", "Si", "Si", "Si", "Ru", "Ru"], "cartesian_positions_angstrom": [[-6.833, 1.032, -13.872], [-6.134, -2.96, -13.834], [-4.765, 3.476, -13.716], [-4.009, -0.502, -13.725], [-1.926, 4.065, -13.372], [-1.133, 0.067, -13.364], [-3.044, 1.766, -12.61], [-3.799, 5.756, -12.549], [-6.709, 3.081, -12.321], [-6.008, -0.872, -12.256], [-4.433, -2.6, -11.403], [-5.08, 1.239, -11.369], [-1.703, 6.099, -11.323], [-1.1, 2.288, -11.299], [-2.678, -0.204, -11.234], [-3.498, 3.714, -11.223], [-4.524, -0.718, -9.919], [-1.635, 4.237, -9.889], [-3.091, 1.757, -9.867], [-6.419, 1.983, -9.662], [-5.861, -3.787, -9.651], [-1.212, -0.699, -9.641], [-4.92, 4.3, -9.629], [-4.619, -0.864, -7.976], [-1.54, 4.409, -7.95], [-3.077, 1.768, -7.947], [-1.51, -0.884, -7.825], [-6.172, 1.762, -7.811], [-4.643, 4.434, -7.81], [-6.115, -3.543, -7.808], [-6.142, -1.761, -7.287], [-3.091, -1.755, -7.275], [-3.072, 3.537, -7.276], [-4.612, 0.888, -7.28], [-1.533, 0.912, -7.236], [-1.536, 6.173, -7.224], [-6.163, 3.534, -7.148], [-1.54, 0.896, -5.348], [-3.072, 3.548, -5.371], [-6.146, -1.764, -5.374], [-1.541, 6.198, -5.34], [-3.083, -1.769, -5.37], [-4.608, 0.886, -5.371], [-6.152, 3.544, -5.295], [-6.154, -3.542, -4.718], [-1.536, 4.43, -4.722], [-4.613, -0.884, -4.728], [-6.15, 1.761, -4.714], [-1.541, -0.888, -4.727], [-3.078, 1.776, -4.724], [-4.608, 4.442, -4.722], [-6.152, -3.552, -2.836], [-1.538, 4.44, -2.836], [-4.614, -0.888, -2.836], [-6.152, 1.776, -2.836], [-1.538, -0.888, -2.836], [-3.076, 1.776, -2.836], [-4.614, 4.44, -2.836], [-4.614, -2.664, -2.205], [-6.152, 0.0, -2.205], [-3.076, 0.0, -2.205], [-4.614, 2.664, -2.205], [0.0, 0.0, -2.205], [-1.538, 2.664, -2.205], [-3.076, 5.327, -2.205], [-4.614, -2.664, -0.312], [-6.152, 0.0, -0.312], [-3.076, 0.0, -0.312], [-4.614, 2.664, -0.312], [0.0, 0.0, -0.312], [-1.538, 2.664, -0.312], [-3.076, 5.327, -0.312], [-6.152, -3.552, 0.312], [-1.538, 4.44, 0.312], [-4.614, -0.888, 0.312], [-6.152, 1.776, 0.312], [-1.538, -0.888, 0.312], [-3.076, 1.776, 0.312], [-4.614, 4.44, 0.312], [-6.152, -3.552, 2.199], [-1.538, 4.44, 2.199], [-4.614, -0.888, 2.199], [-6.152, 1.776, 2.199], [-1.538, -0.888, 2.199], [-3.076, 1.776, 2.199], [-4.614, 4.44, 2.199], [-1.538, 0.888, 2.83], [-3.076, 3.552, 2.83], [-6.152, -1.776, 2.83], [-1.538, 6.215, 2.83], [-3.076, -1.776, 2.83], [-4.614, 0.888, 2.83], [-6.152, 3.552, 2.83], [-1.542, 0.892, 4.727], [-3.073, 3.552, 4.727], [-6.148, -1.775, 4.725], [-1.537, 6.218, 4.729], [-3.074, -1.776, 4.73], [-4.615, 0.892, 4.728], [-6.153, 3.55, 4.727], [-6.154, -3.552, 5.345], [-1.532, 4.44, 5.345], [-4.612, -0.883, 5.346], [-6.151, 1.777, 5.357], [-1.537, -0.882, 5.348], [-3.081, 1.779, 5.354], [-4.613, 4.434, 5.344], [-6.151, -3.549, 7.23], [-1.526, 4.439, 7.236], [-1.533, -0.878, 7.242], [-4.612, 4.427, 7.235], [-4.612, -0.882, 7.24], [-3.088, 1.777, 7.256], [-6.153, 1.775, 7.255], [-3.072, 5.324, 7.828], [-3.078, 0.001, 7.866], [-4.611, -2.662, 7.846], [-1.538, 2.659, 7.861], [-6.145, 0.005, 7.892], [-7.676, 2.679, 7.886], [-4.632, 2.657, 7.906], [-3.062, 5.337, 9.681], [-3.082, -0.0, 9.758], [-4.603, -2.662, 9.727], [-1.551, 2.653, 9.756], [-6.12, -5.281, 9.78], [-6.143, -0.004, 9.808], [-4.662, 2.648, 9.853], [-1.534, 4.413, 10.336], [-1.486, -0.862, 10.298], [-4.617, 4.448, 10.343], [-3.088, 1.795, 10.381], [-4.63, -0.925, 10.42], [-6.134, -3.481, 10.469], [-6.216, 1.75, 10.606], [-3.102, 5.343, 11.902], [-3.002, 0.066, 12.016], [-0.754, 0.441, 12.613], [-1.104, 4.437, 12.908], [-5.922, -2.776, 12.766], [-3.718, -2.081, 12.863], [-6.849, 1.435, 13.031], [-4.452, 1.695, 13.126], [-2.331, 2.498, 13.871], [-5.368, 3.784, 14.009], [-3.276, 6.483, 14.206], [-4.799, -0.392, 14.245], [-0.285, 0.77, 14.868], [-1.233, 4.8, 15.259], [-2.64, 0.325, 15.33], [-3.486, 4.252, 15.236], [-6.421, 1.637, 15.413], [-5.713, -2.369, 15.472], [-4.139, 2.021, 15.914], [-3.492, -1.974, 16.204], [-1.582, 2.449, 16.626], [-2.35, 6.737, 16.752], [-6.048, 3.647, 16.789], [-5.325, -0.149, 16.907], [-3.417, 4.273, 17.59], [-2.776, 0.262, 17.738], [-1.177, 4.7, 18.053], [-0.426, 0.74, 18.043], [-4.166, 2.099, 18.359], [-3.353, -1.962, 18.561], [-6.508, 1.608, 18.616], [-5.679, -2.393, 18.365], [-1.986, 2.494, 19.326], [-2.759, 6.48, 19.392], [-5.416, 3.86, 19.533], [-4.687, -0.104, 19.594], [-0.965, 4.772, 20.504], [-0.181, 0.756, 20.471], [-3.286, 4.288, 20.347], [-2.529, 0.325, 20.344], [-6.141, 1.686, 20.961], [-5.382, -2.314, 20.78], [-3.889, 2.12, 21.234], [-3.146, -1.892, 21.206]]}, "structure_relaxed_in_r2scan": {"lattice_angstrom": [[-1.538, 7.991, 0.0], [-6.152, -5.327, 0.0], [-0.596, -4.044, 36.267]], "species": ["Ru", "Ru", "Ru", "Ru", "Ru", "Ru", "Si", "Si", "Si", "Si", "Ru", "Ru", "Ru", "Ru", "Ru", "Ru", "Si", "Si", "Si", "Si", "Si", "Si", "Si", "C", "C", "C", "C", "C", "C", "C", "Si", "Si", "Si", "Si", "Si", "Si", "Si", "C", "C", "C", "C", "C", "C", "C", "Si", "Si", "Si", "Si", "Si", "Si", "Si", "C", "C", "C", "C", "C", "C", "C", "Si", "Si", "Si", "Si", "Si", "Si", "Si", "C", "C", "C", "C", "C", "C", "C", "Si", "Si", "Si", "Si", "Si", "Si", "Si", "C", "C", "C", "C", "C", "C", "C", "Si", "Si", "Si", "Si", "Si", "Si", "Si", "C", "C", "C", "C", "C", "C", "C", "Si", "Si", "Si", "Si", "Si", "Si", "Si", "C", "C", "C", "C", "C", "C", "C", "Si", "Si", "Si", "Si", "Si", "Si", "Si", "C", "C", "C", "C", "C", "C", "C", "Si", "Si", "Si", "Si", "Si", "Si", "Si", "Ru", "Ru", "Si", "Si", "Ru", "Si", "Ru", "Si", "Ru", "Ru", "Ru", "Ru", "Ru", "Ru", "Si", "Si", "Si", "Si", "Ru", "Ru", "Ru", "Ru", "Ru", "Ru", "Ru", "Ru", "Si", "Si", "Si", "Si", "Ru", "Ru", "Ru", "Ru", "Ru", "Ru", "Ru", "Ru", "Si", "Si", "Si", "Si", "Ru", "Ru"], "cartesian_positions_angstrom": [[-6.796, 1.057, -13.909], [-6.003, -2.904, -13.864], [-4.734, 3.518, -13.783], [-4.038, -0.492, -13.753], [-1.935, 4.09, -13.364], [-1.148, 0.105, -13.377], [-3.031, 1.796, -12.638], [-3.773, 5.776, -12.581], [-6.703, 3.12, -12.456], [-6.012, -0.859, -12.301], [-4.411, -2.561, -11.4], [-5.06, 1.222, -11.366], [-1.676, 6.105, -11.287], [-1.087, 2.326, -11.291], [-2.656, -0.19, -11.247], [-3.474, 3.732, -11.227], [-4.482, -0.72, -9.912], [-1.634, 4.257, -9.867], [-3.081, 1.772, -9.876], [-6.384, 1.99, -9.648], [-5.87, -3.751, -9.651], [-1.209, -0.682, -9.636], [-4.959, 4.206, -9.642], [-4.617, -0.858, -7.978], [-1.542, 4.412, -7.937], [-3.076, 1.772, -7.946], [-1.504, -0.883, -7.826], [-6.174, 1.766, -7.795], [-4.655, 4.427, -7.821], [-6.116, -3.545, -7.8], [-6.142, -1.761, -7.285], [-3.091, -1.762, -7.29], [-3.078, 3.541, -7.28], [-4.612, 0.89, -7.279], [-1.535, 0.912, -7.235], [-1.533, 6.175, -7.22], [-6.166, 3.537, -7.139], [-1.541, 0.897, -5.345], [-3.074, 3.548, -5.369], [-6.144, -1.761, -5.369], [-1.542, 6.198, -5.334], [-3.082, -1.771, -5.375], [-4.606, 0.888, -5.368], [-6.154, 3.545, -5.287], [-6.154, -3.539, -4.719], [-1.536, 4.431, -4.724], [-4.611, -0.882, -4.732], [-6.15, 1.762, -4.716], [-1.543, -0.888, -4.73], [-3.079, 1.778, -4.726], [-4.608, 4.442, -4.725], [-6.152, -3.552, -2.836], [-1.538, 4.44, -2.836], [-4.614, -0.888, -2.836], [-6.152, 1.776, -2.836], [-1.538, -0.888, -2.836], [-3.076, 1.776, -2.836], [-4.614, 4.44, -2.836], [-4.614, -2.664, -2.205], [-6.152, 0.0, -2.205], [-3.076, 0.0, -2.205], [-4.614, 2.664, -2.205], [0.0, 0.0, -2.205], [-1.538, 2.664, -2.205], [-3.076, 5.327, -2.205], [-4.614, -2.664, -0.312], [-6.152, 0.0, -0.312], [-3.076, 0.0, -0.312], [-4.614, 2.664, -0.312], [0.0, 0.0, -0.312], [-1.538, 2.664, -0.312], [-3.076, 5.327, -0.312], [-6.152, -3.552, 0.312], [-1.538, 4.44, 0.312], [-4.614, -0.888, 0.312], [-6.152, 1.776, 0.312], [-1.538, -0.888, 0.312], [-3.076, 1.776, 0.312], [-4.614, 4.44, 0.312], [-6.152, -3.552, 2.199], [-1.538, 4.44, 2.199], [-4.614, -0.888, 2.199], [-6.152, 1.776, 2.199], [-1.538, -0.888, 2.199], [-3.076, 1.776, 2.199], [-4.614, 4.44, 2.199], [-1.538, 0.888, 2.83], [-3.076, 3.552, 2.83], [-6.152, -1.776, 2.83], [-1.538, 6.215, 2.83], [-3.076, -1.776, 2.83], [-4.614, 0.888, 2.83], [-6.152, 3.552, 2.83], [-1.541, 0.892, 4.724], [-3.074, 3.552, 4.724], [-6.149, -1.779, 4.72], [-1.535, 6.216, 4.726], [-3.074, -1.778, 4.728], [-4.616, 0.889, 4.727], [-6.154, 3.547, 4.724], [-6.152, -3.553, 5.346], [-1.531, 4.436, 5.342], [-4.614, -0.889, 5.344], [-6.153, 1.774, 5.358], [-1.534, -0.883, 5.343], [-3.081, 1.778, 5.35], [-4.617, 4.431, 5.344], [-6.15, -3.545, 7.231], [-1.529, 4.437, 7.229], [-1.526, -0.872, 7.229], [-4.618, 4.431, 7.231], [-4.611, -0.883, 7.235], [-3.085, 1.78, 7.247], [-6.155, 1.778, 7.255], [-3.075, 5.333, 7.812], [-3.072, 0.0, 7.844], [-4.616, -2.664, 7.864], [-1.537, 2.653, 7.871], [-6.146, 0.004, 7.883], [-7.672, 2.688, 7.899], [-4.63, 2.657, 7.905], [-3.068, 5.336, 9.648], [-3.069, 0.005, 9.723], [-4.612, -2.66, 9.756], [-1.544, 2.642, 9.77], [-6.111, -5.259, 9.802], [-6.151, -0.01, 9.795], [-4.659, 2.645, 9.844], [-1.558, 4.41, 10.284], [-1.479, -0.841, 10.278], [-4.608, 4.442, 10.329], [-3.091, 1.781, 10.37], [-4.605, -0.901, 10.364], [-6.136, -3.464, 10.571], [-6.226, 1.738, 10.608], [-3.105, 5.42, 11.839], [-3.054, 0.044, 11.987], [-0.801, 0.373, 12.747], [-1.151, 4.4, 12.722], [-6.033, -2.803, 13.076], [-3.748, -2.248, 12.866], [-6.846, 1.376, 13.085], [-4.53, 1.654, 12.99], [-2.48, 2.045, 14.084], [-5.252, 3.665, 14.177], [-3.288, 6.214, 14.258], [-4.567, -0.407, 14.252], [-0.282, 0.46, 15.046], [-1.105, 4.438, 15.01], [-2.579, 0.099, 15.543], [-3.344, 4.012, 15.493], [-6.446, 1.325, 15.529], [-5.672, -2.624, 15.545], [-4.223, 1.81, 16.2], [-3.427, -2.194, 16.211], [-1.59, 2.278, 16.813], [-2.352, 6.282, 16.864], [-6.082, 3.524, 16.895], [-5.314, -0.501, 16.944], [-3.515, 3.992, 17.852], [-2.749, -0.014, 17.876], [-1.192, 4.438, 18.085], [-0.418, 0.448, 18.049], [-4.21, 1.785, 18.588], [-3.444, -2.213, 18.608], [-6.544, 1.352, 18.674], [-5.789, -2.66, 18.675], [-2.085, 2.195, 19.555], [-2.844, 6.18, 19.578], [-5.509, 3.612, 19.665], [-4.742, -0.391, 19.676], [-1.044, 4.462, 20.512], [-0.283, 0.455, 20.483], [-3.389, 3.994, 20.546], [-2.632, 0.027, 20.564], [-6.3, 1.38, 21.027], [-5.527, -2.628, 21.025], [-4.065, 1.82, 21.4], [-3.284, -2.185, 21.361]]}}, {"contact_face": "(001)", "contact_strains_percent": [2.4, 1.2], "area_angstrom2": 65.5, "formula": "C72Ru47Si106", "electron_barrier_eV": 1.14, "hole_barrier_eV": 1.99, "interface_energy_J_per_m2": 1.7, "rough_electron_barrier_at_the_opposite_face_eV": 1.5, "k_mesh": [6, 2, 1], "largest_force_eV_per_angstrom": 0.181, "relaxation_settled": true, "thickest_mixed_layer_angstrom": 0.6, "contact_atoms": 71, "contact_atoms_over_3.6_angstrom_from_the_semiconductors": 46, "structure_from_the_learned_potential": {"lattice_angstrom": [[0.0, 5.327, 0.0], [-12.303, 0.0, 0.0], [-3.987, 2.358, 39.644]], "species": ["Si", "Si", "Si", "Ru", "Ru", "Ru", "Si", "Ru", "Ru", "Ru", "Si", "Si", "Ru", "Ru", "Ru", "Ru", "Ru", "Ru", "Si", "Si", "Si", "Si", "Si", "Si", "Si", "Si", "Si", "C", "C", "C", "C", "C", "C", "C", "C", "Si", "Si", "Si", "Si", "Si", "Si", "Si", "Si", "C", "C", "C", "C", "C", "C", "C", "C", "Si", "Si", "Si", "Si", "Si", "Si", "Si", "Si", "C", "C", "C", "C", "C", "C", "C", "C", "Si", "Si", "Si", "Si", "Si", "Si", "Si", "Si", "C", "C", "C", "C", "C", "C", "C", "C", "Si", "Si", "Si", "Si", "Si", "Si", "Si", "Si", "C", "C", "C", "C", "C", "C", "C", "C", "Si", "Si", "Si", "Si", "Si", "Si", "Si", "Si", "C", "C", "C", "C", "C", "C", "C", "C", "Si", "Si", "Si", "Si", "Si", "Si", "Si", "Si", "C", "C", "C", "C", "C", "C", "C", "C", "Si", "Si", "Si", "Si", "Si", "Si", "Si", "Si", "C", "C", "C", "C", "C", "C", "C", "C", "Si", "Si", "Si", "Si", "Si", "Si", "Si", "Si", "C", "C", "C", "C", "C", "C", "C", "C", "Si", "Si", "Si", "Si", "Si", "Si", "Si", "Si", "Ru", "Ru", "Si", "Si", "Si", "Si", "Ru", "Ru", "Si", "Ru", "Si", "Si", "Ru", "Ru", "Ru", "Ru", "Ru", "Ru", "Si", "Si", "Si", "Ru", "Ru", "Ru", "Ru", "Ru", "Ru", "Si", "Si", "Si", "Ru", "Ru", "Ru", "Ru", "Ru", "Ru", "Si", "Si", "Si", "Ru", "Ru", "Ru", "Ru", "Ru", "Ru", "Si", "Si", "Si", "Ru", "Ru", "Ru", "Ru", "Ru", "Ru"], "cartesian_positions_angstrom": [[-3.169, 2.414, -16.528], [-11.375, 2.015, -16.422], [-7.333, 2.226, -16.49], [-11.4, 4.413, -16.628], [-7.27, 4.684, -16.287], [-3.142, 4.944, -16.166], [-9.383, 5.208, -15.493], [-5.232, 2.923, -15.371], [-1.196, 3.108, -15.328], [-9.378, 2.835, -15.354], [-5.297, 5.35, -15.265], [-0.851, 0.163, -15.194], [-7.273, 1.208, -14.01], [-3.231, 3.761, -13.788], [-11.997, 1.871, -13.746], [-11.019, 4.597, -13.764], [-4.081, 1.133, -13.602], [-6.918, 3.917, -13.533], [-9.693, 1.344, -13.59], [-1.724, 2.429, -12.516], [-4.98, 2.904, -12.361], [-8.949, 4.785, -12.377], [-5.832, 0.186, -12.282], [-0.261, 0.128, -12.218], [-8.013, 2.512, -12.151], [-2.679, 5.283, -12.15], [-10.662, 2.924, -12.136], [-1.564, 2.652, -10.508], [-9.178, 5.278, -10.472], [-4.682, 2.71, -10.435], [-6.097, 0.044, -10.395], [-12.289, 0.015, -10.351], [-3.051, 5.311, -10.327], [-7.72, 2.612, -10.32], [-10.785, 2.679, -10.313], [-3.107, 1.797, -9.833], [-7.649, 4.431, -9.791], [-0.04, 1.79, -9.777], [-4.597, 4.45, -9.752], [-1.52, 4.413, -9.762], [-6.152, 1.788, -9.738], [-9.25, 1.728, -9.754], [-10.743, 4.462, -9.756], [-3.089, 1.787, -7.915], [-7.676, 4.438, -7.894], [-4.612, 4.441, -7.867], [-0.018, 1.782, -7.881], [-1.531, 4.422, -7.874], [-6.153, 1.777, -7.859], [-9.24, 1.751, -7.87], [-10.755, 4.447, -7.871], [-1.552, 0.887, -7.263], [-9.219, 3.546, -7.253], [-4.61, 0.891, -7.245], [-3.074, 3.547, -7.245], [-7.69, 0.881, -7.238], [-6.146, 3.553, -7.236], [-12.299, 3.551, -7.238], [-10.78, 0.888, -7.234], [-12.3, 3.551, -5.347], [-1.544, 0.887, -5.361], [-9.224, 3.55, -5.356], [-10.77, 0.889, -5.345], [-6.15, 3.553, -5.345], [-7.689, 0.884, -5.347], [-3.075, 3.549, -5.35], [-4.611, 0.889, -5.35], [-10.763, 4.438, -4.724], [-12.309, 1.775, -4.724], [-7.688, 4.437, -4.722], [-9.228, 1.775, -4.724], [-4.611, 4.44, -4.724], [-6.15, 1.775, -4.724], [-1.538, 4.44, -4.727], [-3.076, 1.775, -4.724], [-10.765, 4.44, -2.836], [-12.303, 1.776, -2.836], [-7.69, 4.44, -2.836], [-9.227, 1.776, -2.836], [-4.614, 4.44, -2.836], [-6.152, 1.776, -2.836], [-1.538, 4.44, -2.836], [-3.076, 1.776, -2.836], [-9.227, 5.327, -2.205], [-10.765, 2.664, -2.205], [-6.152, 5.327, -2.205], [-7.69, 2.664, -2.205], [-3.076, 5.327, -2.205], [-4.614, 2.664, -2.205], [0.0, 0.0, -2.205], [-1.538, 2.664, -2.205], [-9.227, 5.327, -0.312], [-10.765, 2.664, -0.312], [-6.152, 5.327, -0.312], [-7.69, 2.664, -0.312], [-3.076, 5.327, -0.312], [-4.614, 2.664, -0.312], [0.0, 0.0, -0.312], [-1.538, 2.664, -0.312], [-10.765, 4.44, 0.312], [-12.303, 1.776, 0.312], [-7.69, 4.44, 0.312], [-9.227, 1.776, 0.312], [-4.614, 4.44, 0.312], [-6.152, 1.776, 0.312], [-1.538, 4.44, 0.312], [-3.076, 1.776, 0.312], [-10.765, 4.44, 2.199], [-12.303, 1.776, 2.199], [-7.69, 4.44, 2.199], [-9.227, 1.776, 2.199], [-4.614, 4.44, 2.199], [-6.152, 1.776, 2.199], [-1.538, 4.44, 2.199], [-3.076, 1.776, 2.199], [-12.303, 3.552, 2.83], [-1.538, 0.888, 2.83], [-9.227, 3.552, 2.83], [-10.765, 0.888, 2.83], [-6.152, 3.552, 2.83], [-7.69, 0.888, 2.83], [-3.076, 3.552, 2.83], [-4.614, 0.888, 2.83], [-12.306, 3.556, 4.727], [-1.541, 0.888, 4.736], [-9.227, 3.548, 4.72], [-10.767, 0.89, 4.726], [-6.147, 3.556, 4.727], [-7.686, 0.89, 4.726], [-3.075, 3.55, 4.733], [-4.609, 0.888, 4.736], [-10.761, 4.439, 5.337], [-12.306, 1.782, 5.345], [-7.693, 4.439, 5.337], [-9.227, 1.772, 5.348], [-4.61, 4.438, 5.354], [-6.147, 1.782, 5.345], [-1.541, 4.438, 5.354], [-3.075, 1.779, 5.358], [-10.757, 4.436, 7.22], [-7.696, 4.436, 7.219], [-6.144, 1.785, 7.24], [-0.006, 1.786, 7.24], [-9.226, 1.767, 7.243], [-4.608, 4.44, 7.26], [-1.542, 4.44, 7.261], [-3.075, 1.787, 7.272], [-12.282, 5.329, 7.837], [-6.171, 5.329, 7.838], [-7.691, 2.67, 7.854], [-10.762, 2.67, 7.855], [-4.616, 2.666, 7.894], [-1.535, 2.666, 7.894], [-3.075, 0.018, 7.887], [-9.227, 5.309, 7.878], [-6.184, 5.333, 9.704], [-12.27, 5.334, 9.704], [-7.692, 2.67, 9.753], [-10.763, 2.67, 9.753], [-3.076, 0.044, 9.814], [-9.229, 5.278, 9.777], [-4.603, 2.687, 9.827], [-1.553, 2.687, 9.829], [-4.641, 4.496, 10.333], [-1.511, 4.497, 10.333], [-9.227, 1.792, 10.325], [-6.198, 1.749, 10.35], [-12.259, 1.75, 10.35], [-7.645, 4.424, 10.498], [-10.809, 4.423, 10.5], [-3.078, 1.791, 10.528], [-5.002, 2.61, 12.159], [-1.142, 2.612, 12.161], [-9.22, 0.356, 12.269], [-1.072, 5.013, 12.58], [-5.066, 5.012, 12.584], [-9.22, 2.894, 12.75], [-7.36, 4.436, 12.954], [-11.081, 4.435, 12.953], [-3.073, 1.85, 13.483], [-3.07, 4.289, 13.707], [-6.989, 2.144, 13.714], [-11.454, 2.144, 13.708], [-9.214, 1.039, 14.407], [-5.112, 0.888, 14.472], [-1.034, 0.893, 14.467], [-5.356, 3.565, 14.885], [-0.783, 3.572, 14.876], [-9.219, 3.662, 15.073], [-11.206, 4.778, 15.791], [-3.072, 4.867, 15.943], [-7.232, 4.777, 15.797], [-11.248, 1.826, 16.086], [-3.076, 2.065, 15.931], [-7.186, 1.831, 16.1], [-1.0, 0.102, 16.99], [-5.141, 0.098, 16.998], [-9.215, 0.209, 17.189], [-1.027, 2.599, 17.139], [-5.105, 2.589, 17.195], [-9.218, 2.61, 17.215], [-11.299, 3.73, 18.054], [-3.071, 3.77, 18.096], [-7.13, 3.73, 18.068], [-11.374, 1.031, 18.718], [-3.083, 1.113, 18.597], [-7.061, 1.037, 18.728], [-1.094, 5.151, 19.415], [-5.067, 5.175, 19.446], [-9.208, 5.11, 19.504], [-1.006, 2.743, 19.613], [-5.115, 2.775, 19.696], [-9.217, 2.639, 19.607], [-11.247, 4.427, 20.652], [-3.094, 4.686, 20.768], [-7.187, 4.419, 20.679], [-11.186, 2.04, 20.932], [-3.057, 2.174, 20.79], [-7.244, 2.061, 20.944], [-0.867, 0.804, 21.584], [-5.337, 0.842, 21.673], [-9.174, 0.797, 21.722], [-1.023, 3.417, 22.168], [-5.115, 3.503, 22.305], [-9.249, 3.476, 22.229]]}, "structure_relaxed_in_r2scan": {"lattice_angstrom": [[0.0, 5.327, 0.0], [-12.303, 0.0, 0.0], [-3.95, 2.477, 39.708]], "species": ["Si", "Si", "Si", "Ru", "Ru", "Ru", "Si", "Ru", "Ru", "Ru", "Si", "Si", "Ru", "Ru", "Ru", "Ru", "Ru", "Ru", "Si", "Si", "Si", "Si", "Si", "Si", "Si", "Si", "Si", "C", "C", "C", "C", "C", "C", "C", "C", "Si", "Si", "Si", "Si", "Si", "Si", "Si", "Si", "C", "C", "C", "C", "C", "C", "C", "C", "Si", "Si", "Si", "Si", "Si", "Si", "Si", "Si", "C", "C", "C", "C", "C", "C", "C", "C", "Si", "Si", "Si", "Si", "Si", "Si", "Si", "Si", "C", "C", "C", "C", "C", "C", "C", "C", "Si", "Si", "Si", "Si", "Si", "Si", "Si", "Si", "C", "C", "C", "C", "C", "C", "C", "C", "Si", "Si", "Si", "Si", "Si", "Si", "Si", "Si", "C", "C", "C", "C", "C", "C", "C", "C", "Si", "Si", "Si", "Si", "Si", "Si", "Si", "Si", "C", "C", "C", "C", "C", "C", "C", "C", "Si", "Si", "Si", "Si", "Si", "Si", "Si", "Si", "C", "C", "C", "C", "C", "C", "C", "C", "Si", "Si", "Si", "Si", "Si", "Si", "Si", "Si", "C", "C", "C", "C", "C", "C", "C", "C", "Si", "Si", "Si", "Si", "Si", "Si", "Si", "Si", "Ru", "Ru", "Si", "Si", "Si", "Si", "Ru", "Ru", "Si", "Ru", "Si", "Si", "Ru", "Ru", "Ru", "Ru", "Ru", "Ru", "Si", "Si", "Si", "Ru", "Ru", "Ru", "Ru", "Ru", "Ru", "Si", "Si", "Si", "Ru", "Ru", "Ru", "Ru", "Ru", "Ru", "Si", "Si", "Si", "Ru", "Ru", "Ru", "Ru", "Ru", "Ru", "Si", "Si", "Si", "Ru", "Ru", "Ru", "Ru", "Ru", "Ru"], "cartesian_positions_angstrom": [[-3.23, 2.383, -16.574], [-11.389, 2.198, -16.558], [-7.362, 2.176, -16.484], [-11.442, 4.606, -16.422], [-7.303, 4.621, -16.352], [-3.181, 4.816, -16.226], [-9.323, 5.252, -15.453], [-5.28, 2.898, -15.359], [-1.182, 3.023, -15.36], [-9.415, 2.858, -15.331], [-5.324, 5.328, -15.298], [-1.037, 0.169, -15.179], [-7.319, 1.181, -14.017], [-3.208, 3.737, -13.8], [-12.008, 1.877, -13.737], [-11.008, 4.613, -13.729], [-4.1, 1.112, -13.617], [-6.908, 3.908, -13.55], [-9.711, 1.35, -13.563], [-1.719, 2.444, -12.488], [-4.926, 2.919, -12.373], [-8.962, 4.76, -12.372], [-5.839, 0.185, -12.299], [-0.281, 0.138, -12.203], [-7.977, 2.518, -12.152], [-2.695, 5.263, -12.162], [-10.677, 2.912, -12.121], [-1.56, 2.656, -10.492], [-9.177, 5.28, -10.461], [-4.672, 2.711, -10.441], [-6.098, 0.042, -10.41], [-12.283, 0.024, -10.34], [-3.044, 5.318, -10.326], [-7.712, 2.61, -10.317], [-10.781, 2.682, -10.3], [-3.103, 1.796, -9.826], [-7.648, 4.433, -9.788], [-0.035, 1.793, -9.766], [-4.592, 4.453, -9.76], [-1.519, 4.423, -9.756], [-6.144, 1.785, -9.746], [-9.242, 1.732, -9.748], [-10.742, 4.466, -9.748], [-3.086, 1.789, -7.907], [-7.67, 4.438, -7.889], [-4.609, 4.443, -7.869], [-0.012, 1.786, -7.871], [-1.527, 4.425, -7.866], [-6.147, 1.778, -7.862], [-9.235, 1.754, -7.864], [-10.753, 4.451, -7.862], [-1.548, 0.891, -7.261], [-9.217, 3.548, -7.255], [-4.608, 0.892, -7.247], [-3.073, 3.55, -7.247], [-7.685, 0.882, -7.242], [-6.14, 3.552, -7.239], [-12.296, 3.553, -7.236], [-10.776, 0.891, -7.233], [-12.298, 3.553, -5.343], [-1.542, 0.889, -5.357], [-9.222, 3.551, -5.354], [-10.769, 0.89, -5.341], [-6.148, 3.552, -5.345], [-7.687, 0.885, -5.347], [-3.074, 3.55, -5.349], [-4.609, 0.889, -5.349], [-10.762, 4.44, -4.726], [-12.306, 1.777, -4.726], [-7.686, 4.438, -4.725], [-9.226, 1.776, -4.727], [-4.61, 4.44, -4.726], [-6.148, 1.775, -4.727], [-1.537, 4.441, -4.728], [-3.075, 1.776, -4.726], [-10.765, 4.44, -2.836], [-12.303, 1.776, -2.836], [-7.69, 4.44, -2.836], [-9.227, 1.776, -2.836], [-4.614, 4.44, -2.836], [-6.152, 1.776, -2.836], [-1.538, 4.44, -2.836], [-3.076, 1.776, -2.836], [-9.227, 5.327, -2.205], [-10.765, 2.664, -2.205], [-6.152, 5.327, -2.205], [-7.69, 2.664, -2.205], [-3.076, 5.327, -2.205], [-4.614, 2.664, -2.205], [0.0, 0.0, -2.205], [-1.538, 2.664, -2.205], [-9.227, 5.327, -0.312], [-10.765, 2.664, -0.312], [-6.152, 5.327, -0.312], [-7.69, 2.664, -0.312], [-3.076, 5.327, -0.312], [-4.614, 2.664, -0.312], [0.0, 0.0, -0.312], [-1.538, 2.664, -0.312], [-10.765, 4.44, 0.312], [-12.303, 1.776, 0.312], [-7.69, 4.44, 0.312], [-9.227, 1.776, 0.312], [-4.614, 4.44, 0.312], [-6.152, 1.776, 0.312], [-1.538, 4.44, 0.312], [-3.076, 1.776, 0.312], [-10.765, 4.44, 2.199], [-12.303, 1.776, 2.199], [-7.69, 4.44, 2.199], [-9.227, 1.776, 2.199], [-4.614, 4.44, 2.199], [-6.152, 1.776, 2.199], [-1.538, 4.44, 2.199], [-3.076, 1.776, 2.199], [-12.303, 3.552, 2.83], [-1.538, 0.888, 2.83], [-9.227, 3.552, 2.83], [-10.765, 0.888, 2.83], [-6.152, 3.552, 2.83], [-7.69, 0.888, 2.83], [-3.076, 3.552, 2.83], [-4.614, 0.888, 2.83], [-12.305, 3.558, 4.722], [-1.538, 0.893, 4.73], [-9.227, 3.551, 4.72], [-10.766, 0.892, 4.726], [-6.149, 3.558, 4.723], [-7.688, 0.892, 4.726], [-3.075, 3.556, 4.725], [-4.612, 0.892, 4.73], [-10.761, 4.441, 5.34], [-12.304, 1.786, 5.347], [-7.692, 4.441, 5.34], [-9.227, 1.776, 5.352], [-4.611, 4.443, 5.35], [-6.15, 1.786, 5.347], [-1.539, 4.443, 5.35], [-3.075, 1.785, 5.351], [-10.758, 4.44, 7.22], [-7.694, 4.44, 7.221], [-6.146, 1.792, 7.237], [-0.002, 1.792, 7.236], [-9.226, 1.771, 7.245], [-4.611, 4.451, 7.245], [-1.538, 4.451, 7.245], [-3.075, 1.796, 7.253], [-12.282, 5.338, 7.842], [-6.17, 5.338, 7.844], [-7.69, 2.673, 7.868], [-10.762, 2.673, 7.868], [-4.612, 2.678, 7.88], [-1.536, 2.678, 7.879], [-3.075, 0.027, 7.871], [-9.226, 5.313, 7.876], [-6.178, 5.346, 9.702], [-12.274, 5.346, 9.701], [-7.685, 2.673, 9.767], [-10.766, 2.674, 9.766], [-3.075, 0.058, 9.773], [-9.225, 5.284, 9.781], [-4.597, 2.708, 9.812], [-1.549, 2.709, 9.811], [-4.632, 4.524, 10.334], [-1.517, 4.524, 10.332], [-9.226, 1.788, 10.341], [-6.173, 1.762, 10.377], [-12.277, 1.762, 10.374], [-7.628, 4.431, 10.515], [-10.823, 4.432, 10.514], [-3.072, 1.807, 10.491], [-5.059, 2.526, 12.294], [-1.097, 2.529, 12.282], [-9.226, 0.298, 12.289], [-1.124, 4.954, 12.571], [-5.029, 4.956, 12.573], [-9.227, 2.873, 12.834], [-7.343, 4.37, 12.99], [-11.11, 4.37, 12.986], [-3.076, 1.729, 13.462], [-3.078, 4.186, 13.751], [-6.998, 2.07, 13.729], [-11.456, 2.072, 13.724], [-9.223, 0.975, 14.42], [-5.132, 0.801, 14.514], [-1.021, 0.808, 14.503], [-5.365, 3.483, 14.941], [-0.786, 3.494, 14.928], [-9.226, 3.601, 15.115], [-11.226, 4.732, 15.835], [-3.076, 4.816, 15.968], [-7.227, 4.731, 15.829], [-11.241, 1.793, 16.115], [-3.078, 2.012, 15.903], [-7.21, 1.788, 16.124], [-1.008, 0.078, 17.058], [-5.145, 0.064, 17.065], [-9.225, 0.117, 17.17], [-1.023, 2.547, 17.212], [-5.12, 2.532, 17.247], [-9.231, 2.508, 17.321], [-11.291, 3.686, 18.102], [-3.069, 3.685, 18.083], [-7.166, 3.684, 18.093], [-11.279, 1.016, 18.715], [-3.078, 1.03, 18.624], [-7.166, 1.023, 18.718], [-1.032, 5.183, 19.504], [-5.119, 5.224, 19.529], [-9.216, 5.195, 19.555], [-1.021, 2.745, 19.677], [-5.129, 2.786, 19.706], [-9.223, 2.76, 19.713], [-11.262, 4.506, 20.723], [-3.083, 4.526, 20.682], [-7.17, 4.486, 20.716], [-11.257, 2.057, 20.941], [-3.088, 2.067, 20.863], [-7.176, 2.073, 20.957], [-1.029, 0.885, 21.699], [-5.158, 0.934, 21.753], [-9.163, 0.899, 21.768], [-1.026, 3.552, 22.239], [-5.118, 3.629, 22.353], [-9.243, 3.58, 22.301]]}}], "notes_on_the_results": {"notes": ["the chemical potentials given are in the middle of the range that the two crystals allow; the search could add or remove atoms at those, as if from a reservoir, and the interface energy includes what that gained; had the two crystals been their only source, with pure elements left over, the same cells would give about 1.9 J/m², or less if those elements reacted in turn"]}, "run_times": ["structure search with the learned potential PET-MAD, 2 runs (179 to 225 atoms): 840 to 1,173 s each on 16 vCPUs (AMD EPYC).", "r²SCAN relaxation in our DFT code, 2 runs (179 to 225 atoms): 525 to 1,126 s each on 16 vCPUs (Intel Xeon).", "r²SCAN single point in our DFT code (179 atoms): 507 s on 16 vCPUs (AMD EPYC).", "r²SCAN single point in our DFT code (225 atoms): 291 s on 16 vCPUs (Intel Xeon)."]}